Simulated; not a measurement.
{"formula": "Ca(PF6)F", "space_group": "P-1", "property": "vacancy", "of": {"defect": "F vacancy", "site": ["F", "2i", 0.4296, 0.5692, 0.3066], "charge": 0}, "method": {"name": "r²SCAN supercell, relaxed in a fixed cell", "program": "dft", "known_error": "In 25 pure metals the vacancy's energy was 0.3 eV from the measured one on average and up to 1.1 eV off, and five vacancies other than O's in compounds with a gap were 0.2 to 1.1 eV too low; no alloy or metallic compound was checked, and of magnetic compounds only two oxides, whose O vacancies were 0.3 and 0.9 eV too high."}, "notes": ["It is in a supercell of 90 atoms that repeats every 10.2 Å.", "In the compound the chemical potential of F is at most its element's, and wherever it is lower, the vacancy costs less by as much.", "Only the neutral defect was calculated, though in a crystal with a gap a charged one may cost less.", "An element's sites are numbered in the order in which the structure lists them.", "The remaining notes are on the crystal's structure and ground state.", "The gap of a halide in r²SCAN is typically 25 to 35% too narrow, by our tests."], "structure": {"cell": {"a": 4.449, "b": 7.227, "c": 6.987, "alpha": 75.19, "beta": 85.89, "gamma": 77.79}, "sites": [["Ca", "2i", 0.2188, 0.161, 0.3294], ["P", "2i", 0.3238, 0.3138, 0.8095], ["F", "2i", 0.0755, 0.1964, 0.9332], ["F", "2i", 0.0863, 0.5197, 0.8053], ["F", "2i", 0.1819, 0.3076, 0.6035], ["F", "2i", 0.267, 0.9003, 0.5957], ["F", "2i", 0.4296, 0.5692, 0.3066], ["F", "2i", 0.4404, 0.8918, 0.1903], ["F", "2i", 0.458, 0.3138, 0.0201]], "relaxed_in": "r²SCAN", "starting_structure": "a guess, made by putting other elements into another crystal's structure, and relaxing or resizing it with learned potentials"}, "values": {"formation_energy_with_its_atom_put_in_its_element_eV": 5.16, "the_same_with_no_atom_moved_eV": 5.29, "element_as": "F₂ molecules", "change_of_net_moment_muB": 1.0}, "ground_state": {"method": "r²SCAN", "program": "dft", "energy_above_hull_meV_per_atom": 0, "magnetic_order": "none"}, "notes_on_the_results": {"notes": ["Of the sites that DFT relaxed, the cheapest is F5.", "Relaxing moves the nearest atom, P, by 0.01 Å inwards.", "The crystal's gap in r²SCAN is 8.35 eV, and the vacancy leaves 1.0 electrons in it, about 3.5 eV above the valence band, and 1.0 empty states in it, about 6.4 eV above the valence band.", "A learned potential (PET-OMat) gave DFT its first guesses, and looked for other minima only at other sites. Also relaxed: F1, 0.04 eV higher (its largest move is F's 0.23 Å and its highest filled level lies about 3.6 eV above the valence band); F7, 0.26 eV higher (its largest move is F's 0.30 Å and its highest filled level lies about 3.7 eV above the valence band); F6 from the undistorted crystal, 0.32 eV higher (its largest move is F's 0.14 Å and its highest filled level lies about 3.7 eV above the valence band); F2 from the undistorted crystal, 0.33 eV higher; F3 from the undistorted crystal, 0.36 eV higher; F4, 1.92 eV higher."]}, "run_times": {"this_property": ["The learned potential PET-OMat, relaxations of a supercell with a vacancy (89 atoms, 7 defect positions): 5.8 min on 16 vCPUs (AMD EPYC).", "r²SCAN relaxation in a fixed cell, 23 runs (8 k-points): from 33 s (89 atoms, 5 steps) to 80 s (89 atoms, spin-polarised, 5 steps) on 16 vCPUs (AMD EPYC), summing to 21 min.", "r²SCAN single point, 32 runs: from 6 s (18 atoms, 90 k-points) to 95 s (89 atoms, 18 k-points, spin-polarised) on 16 vCPUs (AMD EPYC), summing to 23 min.", "r²SCAN single point (18 atoms, 40 k-points): 11 s on 4 vCPUs (AMD EPYC).", "Together these used 13 vCPU-hours.", "Its runs, timed or not, include those on the perfect crystal, but not any shared ones behind its element's energy."]}}